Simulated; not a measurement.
{"material": "rock-salt MgO with 2 Be for Mg in 16 formula units, with its cations in a quasi-random order, as a (001) film clamped to the lattice of VN", "wanted": "its permittivity, soft modes and gap, as a capacitor's dielectric", "series": ["rock-salt MgO with n times 1 Be for Mg, with its cations in a quasi-random order, as a (001) film clamped to the lattice of VN: the share changes", "rock-salt MgO with 2 Be for Mg in 16 formula units, with its cations in a quasi-random order, as a (001) film clamped to the lattice of an electrode: the electrode changes", "rock-salt MgO with 2 Be for Mg in 16 formula units, with its cations in a quasi-random order, as a (hkl) film clamped to the lattice of VN: the film's plane changes"], "method": "Plane-wave PAW DFT in VASP 6.6.1 (a patched build, r10), at 0 K and without spin, in a neutral periodic cell, Mg₁₄Be₂O₁₆. It has a cutoff of 600 eV, mostly the GW potentials, a correction for Pulay stress, and 16 k-points, moved a quarter of a step off Γ. Its cations' order is the one in that cell whose pair correlations are nearest to a random alloy's. The learned potential PET-MAD searched for distortions from 33 shaken starts, and PBEsol relaxed its lowest 2 minima and went on from the lowest. As each Be can leave its site in many ways, the stress-free cell at first had three searches, of which a later one replaced the first only if PBEsol put it 3 meV per formula unit lower. Each functional relaxed the atoms and the lattice itself, and went on downhill wherever a vibration at Γ was unstable, alone or with a strain, whose stiffness was taken from the learned potential. So only distortions with this cell's period were tried. PBEsol then relaxed the cell again from the lowest minimum of at least eight more searches, each four times as long as the first and from another seed. None ended in another form of this phase that was clearly lower. Lower forms may remain. The film is a bulk cell with no surfaces, which can stretch and shear out of its plane. Its strain is counted from the stress-free cell's lattice in the same functional, with the shear that its dopants' order gives it, and is positive in tension. The electrode gives only its lattice, which is relaxed in that functional without spin. The misfit is between the two crystals' lattices, each averaged to its ideal phase's symmetry. Force constants are by central differences: along all 93 directions in PBEsol, and along the soft and polar ones (22 in r²SCAN+rVV10 and 15 in the LDA) in the others, with PBEsol's between the rest. Optical permittivities and Born charges are by perturbation theory, which VASP doesn't have for meta-GGAs. So each permittivity that is labelled r²SCAN+rVV10 has that functional's structure and forces, but PBEsol's optical part and Born charges on that structure. For fields of 1 MV/cm, the atoms are relaxed at fixed strain under the field's forces on their zero-field Born charges, with the symmetry that the field leaves. Gaps are on a finer mesh through Γ. A hybrid's is for the r²SCAN+rVV10 structure, as PBEsol's gap there plus the hybrid's change from it on a coarse mesh. The dielectric-dependent hybrid is PBE0 with its share of exact exchange set to 1 over PBEsol's mean optical permittivity there.", "definitions": "Permittivities are relative and at fixed strain, for one domain with classical ions at 0 K, and have no part from moving walls, hopping defects or carriers. a, b and c are the conventional axes of the ideal rock-salt structure, as this cell deforms them. Where it shears them, values along a, b and c are along the three perpendicular directions that lie nearest to them. A mean is a third of the trace. A numerical range is for every force constant being 0.1 eV/Å² stiffer or softer, and a permittivity is given as over a value where a direction that carries a dipole is too flat to resolve. The permittivity between two fields is the change in electric displacement over the change in field, each applied to the relaxed cell. An axis's soft mode is the lowest transverse vibration that gives at least a tenth of the ions' permittivity along it, or else the one that gives most. Where several give about a tenth, a slight change in the forces can change which that is. Even with no strain, a film's plane can split equal vibrations, and so their share. A negative frequency is an imaginary one. A polar distortion is one that allows a polarisation which the ions on their ideal sites wouldn't, and may be only a dopant's off-centring. Shifts are from the nearest ideal sites, less the anions' mean shift. Their polarisation has no part from the electrons, and includes that of the atoms that move around a dopant or vacancy, which isn't ferroelectricity. Space groups hold within 0.012 Å, and coordinations are Hoppe's effective ones. A cell's framework is the bonds of the cations on Mg's sites, up to 1.3 times each one's mean length. The cell counts as its phase while it keeps most of the ideal framework's bonds, gains few others, and keeps roughly its shape, so it may be tilted, distorted, or rebuilt around a dopant.", "known_errors": ["Against measurements, where the first method is judged by marks that were set beforehand. In these checks alone, a cell with any polar distortion counts as having a 1/ε of 0, since none of the measured crystals is ferroelectric.", "1/ε of rock-salt oxides at room temperature, in r²SCAN+rVV10, PBEsol and the LDA: 4 values are off by a mean 20%, 32% and 29%, or with signs −18%, −32% and −27% (mark 20%). That passes.", "1/ε between undoped oxides or their axes, in r²SCAN+rVV10, PBEsol and the LDA: 20 changes are off by 23%, 24% and 26% of their mean size (mark 50%); the sign is right in 20, 20 and 20 of 20 (mark 80%). That passes. Scored again afterwards, with each polar cell's own permittivity: 20 changes are off by 24%, 26% and 26% of their mean size; the sign is right in 20, 19 and 20 of 20.", "1/ε with doping or alloying, in rutile, perovskites and MgO, where Al in rutile has only a sign, in r²SCAN+rVV10, PBEsol and the LDA: 7 changes are off by 132%, 122% and 136% of their mean size (mark 50%); the sign is right in 8, 5 and 7 of 10 (mark 80%). That misses. Scored again afterwards, with each polar cell's own permittivity: 7 changes are off by 62%, 72% and 63% of their mean size; the sign is right in 8, 6 and 7 of 10.", "Anatase's soft mode under strain, with no measurement on strained rutile, in r²SCAN+rVV10, PBEsol and the LDA: 3 changes are off by 113%, 121% and 62% of their mean size (mark 50%); the sign is right in 3, 3 and 3 of 3 (mark 100%). That misses.", "The permittivity in a field has no check against measurements for such oxides.", "Undoped oxides' soft modes at room temperature, in r²SCAN+rVV10, PBEsol and the LDA: 11 values are off by a mean 17%, 27% and 15%, or with signs −14%, −27% and −9% (mark 15%). That misses.", "Lattice constants from rutile to RuO₂, IrO₂ and SnO₂, in r²SCAN+rVV10, PBEsol and the LDA: 6 changes are off by 10%, 17% and 16% of their mean size (mark 20%); the sign is right in 6, 6 and 6 of 6 (mark 100%). That passes.", "Undoped oxides' lattice constants at room temperature, in r²SCAN+rVV10, PBEsol and the LDA: 12 values are off by a mean 0.2%, 0.3% and 1.2%, or with signs −0.2%, −0.3% and −1.2% (mark 0.5%). That passes.", "Undoped oxides' optical permittivity, which for the first method is PBEsol's on its structure, in r²SCAN+rVV10, PBEsol and the LDA: 7 values are off by a mean 15%, 16% and 15%, or with signs 15%, 16% and 15% (mark 10%). That misses.", "Undoped oxides' gaps, mostly optical ones, in HSE06, the dielectric-dependent hybrid, r²SCAN+rVV10, PBEsol and the LDA: 18 values are off by a mean 8%, 6%, 29%, 42% and 40%, or with signs −2.6%, 3.0%, −29%, −42% and −40% (mark 10%); 11 changes are off by 38%, 20%, 38%, 48% and 43% of their mean size (mark 50%); the sign is right in 10, 11, 10, 9 and 10 of 11 (mark 80%). That passes.", "Measured films of about Mg₁₃Be₃O₁₆ have a permittivity of 18 (Lee and others), nearly twice MgO's, which this method misses: r²SCAN+rVV10 gives about 9.6, against MgO's 9.5.", "A finer k-mesh moved a soft mode's force constant by up to 0.1 eV/Å² in rutile, anatase and SrTiO₃, which is about 3% of a permittivity of 100, and 30% of one of 1,000. Equivalent axes can differ by as much. Four cases were repeated whole on finer meshes, which moved their gaps by under 1%.", "In the first 63 repeats in Quantum ESPRESSO, with other potentials, PBEsol's 1/ε differed by a median 3%. Soft crystals differed more: KTaO₃'s permittivity was about 330 here and 2,500 there, and BaO's 109 and 75.", "A doped cell is one arrangement, and not an average over them. So the arrangement, and the cell's shape, can decide the sign of a change, and of a trend with the share.", "The learned potential slightly favours polar forms. Of the first 135 cells that were searched again from another seed, two ended lower, by 1 and 4 meV per formula unit. "], "static_permittivity_normal_to_the_film": {"r²SCAN+rVV10": 10.9, "PBEsol": 13.2, "LDA": 11.7}, "static_permittivity_along_a_b_c": {"r²SCAN+rVV10": [9.61, 8.6, 10.9], "PBEsol": [10.8, 9.04, 13.2], "LDA": [10.7, 8.84, 11.7]}, "mean_static_permittivity": {"r²SCAN+rVV10": 9.72, "PBEsol": 11.0, "LDA": 10.4}, "optical_permittivity_along_a_b_c": {"PBEsol on the r²SCAN+rVV10 structure": [3.17, 3.15, 3.19], "PBEsol": [3.18, 3.15, 3.23], "LDA": [3.13, 3.1, 3.16]}, "normal to the film": {"static_permittivity's_numerical_range": {"r²SCAN+rVV10": [10.9, 11.0], "PBEsol": [13.0, 13.3], "LDA": [11.6, 11.8]}, "permittivity_between_fields_of_±1_MV_per_cm": {"r²SCAN+rVV10": 10.9, "PBEsol": 13.2, "LDA": 11.7}, "polarisation_gained_in_each_field_uC_per_cm2": {"r²SCAN+rVV10": [0.88, 0.88], "PBEsol": [1.07, 1.08], "LDA": [0.94, 0.95]}, "energy_stored_in_each_field_J_per_cm3": {"r²SCAN+rVV10": [0.44, 0.44], "PBEsol": [0.54, 0.54], "LDA": [0.47, 0.47]}}, "soft_mode_along_a_b_c_per_cm": {"r²SCAN+rVV10": [407, 512, 411], "PBEsol": [187, 521, 338], "LDA": [194, 508, 353]}, "its_share_of_the_ions'_permittivity": {"r²SCAN+rVV10": [0.25, 0.15, 0.16], "PBEsol": [0.11, 0.07, 0.16], "LDA": [0.15, 0.08, 0.1]}, "the_cell's_lowest_and_highest_optical_vibration_per_cm": {"PBEsol": [182, 802]}, "gap_eV": {"r²SCAN+rVV10": 5.73, "PBEsol": 4.81, "LDA": 5.17, "HSE06": 6.67, "dielectric-dependent hybrid": 8.09}, "dielectric-dependent_hybrid's_share_of_exact_exchange": 0.315, "space_group": {"r²SCAN+rVV10": "P1, with a polar distortion", "PBEsol": "P1, with a polar distortion", "LDA": "P1, with a polar distortion"}, "a_b_c_A": {"r²SCAN+rVV10": [4.106, 4.09, 4.21], "PBEsol": [4.084, 4.07, 4.263], "LDA": [4.05, 4.042, 4.195]}, "angles_deg": {"r²SCAN+rVV10": [90.5, 89.9, 90.1], "PBEsol": [90.5, 89.9, 90.1], "LDA": [90.4, 89.9, 90.1]}, "volume_per_formula_unit_A3": {"r²SCAN+rVV10": 17.67, "PBEsol": 17.71, "LDA": 17.17}, "mean_polar_shift_of_Mg_along_a_b_c_A": {"r²SCAN+rVV10": [0.007, -0.021, 0.032], "PBEsol": [0.005, -0.017, 0.038], "LDA": [0.005, -0.017, 0.032]}, "polarisation_of_the_ions'_shifts_by_formal_charges_uC_per_cm2": {"r²SCAN+rVV10": 19.2, "PBEsol": 18.5, "LDA": 17.8}, "as_a_film": {"normal_along_a_b_c": [0.0, 0.0, 1.0], "electrode's_a_A": {"r²SCAN+rVV10": [4.095], "PBEsol": [4.074], "LDA": [4.045]}, "strain_of_a_that_sets_the_plane_percent": {"r²SCAN+rVV10": [-1.76], "PBEsol": [-2.75], "LDA": [-2.26]}, "mean_stress_in_the_plane_GPa": {"r²SCAN+rVV10": -5.6, "PBEsol": -8.2, "LDA": -7.4}, "energy_over_the_stress-free_cell_meV_per_formula_unit": {"r²SCAN+rVV10": 10.8, "PBEsol": 24.6, "LDA": 17.6}}, "what_explains_them_in_r²SCAN+rVV10": {"by_element": {"Be": {"mean_bond_A": 1.638, "shortest_bond_A": 1.6, "coordination": 3.0, "largest_shift_A": 0.72, "mean_PBEsol_born_charge_along_a_b_c_e": [2.05, 1.98, 1.93]}, "Mg": {"mean_bond_A": 2.067, "shortest_bond_A": 1.97, "coordination": 5.9, "largest_shift_A": 0.11, "mean_PBEsol_born_charge_along_a_b_c_e": [1.95, 1.95, 1.97]}, "O": {"largest_shift_A": 0.18, "mean_PBEsol_born_charge_along_a_b_c_e": [-1.96, -1.95, -1.97]}}, "framework's_bonds": {"ideal": 96, "lost": 6, "new": 0}, "valence_edge": {"over_the_mean_potential_at_the_oxygen_cores_eV": 121.51, "elements'_shares": {"O": 0.97}}, "conduction_edge": {"over_the_mean_potential_at_the_oxygen_cores_eV": 127.24, "elements'_shares": {"O": 0.5, "Mg": 0.38, "Be": 0.12}}}, "changes": {"from": "rock-salt MgO with 2 Be for Mg in 16 formula units, with its cations in a quasi-random order, as a (001) film at 0% biaxial strain", "1000 over the static permittivity normal to the film": {"r²SCAN+rVV10": -14.6, "PBEsol": -23.5, "LDA": -18.7, "methods_agree_on_the_sign": "yes"}, "1000 over the mean static permittivity": {"r²SCAN+rVV10": -0.1, "PBEsol": -5.9, "LDA": -5.6, "methods_agree_on_the_sign": "too close to tell"}, "the permittivity between fields of ±1 MV/cm normal to the film": {"r²SCAN+rVV10": 1.45, "PBEsol": 3.1, "LDA": 2.12, "methods_agree_on_the_sign": "yes"}, "the gap, in eV": {"r²SCAN+rVV10": 0.23, "PBEsol": 0.35, "LDA": 0.32, "HSE06": 0.23, "dielectric-dependent hybrid": 0.25, "methods_agree_on_the_sign": "yes"}}, "r²SCAN+rVV10_structure": {"cell_A": [[4.105, 4.07, 4.191], [4.102, 4.105, -4.229], [-4.11, 4.109, -4.234]], "fractional_positions": {"Be": "0.2540 0.9214 0.7512; 0.2522 0.2334 0.9146", "Mg": "0.0103 0.2519 0.2505; 0.0041 0.0060 0.0029; 0.9947 0.7433 0.7570; 0.9994 0.5002 0.4938; 0.5020 0.2481 0.7455; 0.2518 0.4965 0.2449; 0.2508 0.7465 0.4977; 0.4903 0.0131 0.4906; 0.7449 0.0078 0.2534; 0.7606 0.2508 0.5100; 0.7566 0.5014 0.7575; 0.4947 0.7607 0.2479; 0.5053 0.4865 0.0116; 0.7410 0.7597 0.0005", "O": "0.0222 0.9911 0.5253; 0.0112 0.2573 0.7631; 0.9813 0.5208 0.0002; 0.4840 0.0181 0.9963; 0.2505 0.9957 0.2553; 0.5014 0.5047 0.5035; 0.9957 0.7579 0.2518; 0.2512 0.4763 0.7662; 0.2501 0.2571 0.4953; 0.5147 0.2509 0.2644; 0.7511 0.0042 0.7543; 0.4773 0.7630 0.7538; 0.2506 0.7623 0.9825; 0.7470 0.5054 0.2530; 0.7510 0.2527 0.0036; 0.7481 0.7549 0.5016"}}, "run_times": ["a search with the learned potential PET-MAD, 12 runs (8 to 32 atoms): 43 to 253 s each on 16 vCPUs (AMD EPYC, Intel Xeon).", "a search with the learned potential PET-MAD, 9 runs (32 atoms): 117 to 192 s each on 32 vCPUs (AMD EPYC, Intel Xeon).", "PBEsol relaxation in VASP, 12 runs (32 atoms): 64 to 134 s each on 32 vCPUs (AMD EPYC, Intel Xeon).", "PBEsol forces on displaced atoms in VASP, 22 runs (32 atoms): 281 to 576 s each on 32 vCPUs (AMD EPYC, Intel Xeon).", "r²SCAN+rVV10 relaxation in VASP, 2 runs (32 atoms): 678 to 999 s each on 32 vCPUs (AMD EPYC, Intel Xeon).", "PBEsol permittivity and Born charges by perturbation theory in VASP, 4 runs (32 atoms): 293 to 406 s each on 32 vCPUs (AMD EPYC).", "r²SCAN+rVV10 forces on displaced atoms in VASP, 20 runs (32 atoms): 226 to 627 s each on 32 vCPUs (AMD EPYC, Intel Xeon).", "r²SCAN+rVV10 relaxation under constant forces in VASP, 4 runs (32 atoms): 382 to 576 s each on 32 vCPUs (AMD EPYC).", "PBEsol relaxation under constant forces in VASP, 4 runs (32 atoms): 95 to 110 s each on 32 vCPUs (AMD EPYC, Intel Xeon).", "LDA relaxation in VASP, 2 runs (32 atoms): 102 to 135 s each on 32 vCPUs (AMD EPYC).", "LDA forces on displaced atoms in VASP, 11 runs (32 atoms): 53 to 269 s each on 32 vCPUs (AMD EPYC, Intel Xeon).", "LDA permittivity and Born charges by perturbation theory in VASP, 2 runs (32 atoms): 236 to 261 s each on 32 vCPUs (AMD EPYC).", "LDA relaxation under constant forces in VASP, 4 runs (32 atoms): 78 to 106 s each on 32 vCPUs (AMD EPYC).", "PBEsol relaxation in VASP, 3 runs (8 atoms): 245 to 1,305 s each on 16 vCPUs (AMD EPYC, Intel Xeon).", "r²SCAN+rVV10 relaxation in VASP, 3 runs (8 atoms): 906 to 1,260 s each on 16 vCPUs (AMD EPYC, Intel Xeon).", "LDA relaxation in VASP (8 atoms): 1,143 s on 16 vCPUs (Intel Xeon).", "r²SCAN+rVV10 levels on a fine mesh in VASP (32 atoms): 145 s on 32 vCPUs (AMD EPYC).", "PBEsol levels on a fine mesh in VASP, 3 runs (32 atoms): 90 to 129 s each on 32 vCPUs (AMD EPYC).", "LDA levels on a fine mesh in VASP (32 atoms): 66 s on 32 vCPUs (AMD EPYC).", "HSE06 single point in VASP, 2 runs (32 atoms): 399 to 430 s each on 32 vCPUs (AMD EPYC).", "dielectric-dependent hybrid single point in VASP (32 atoms): 370 s on 32 vCPUs (Intel Xeon)."]}